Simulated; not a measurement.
{"formula": "Li2ZnGe", "space_group": "F-43m", "property": "an insulator's quasiparticle gap, as photoemission measures it", "method": {"name": "a repeat of G₀W₀, starting from the crystal as relaxed in r²SCAN", "program": "VASP 6.6.1", "settings": {"start": "r²SCAN"}, "as_run": ["G₀W₀ was repeated only on a coarser k-mesh and with the smaller bases, with no estimate of the repeat's own error. The corrections for finer meshes and for the largest basis are our DFT code's in both results, and are unchecked."], "by_quantity": ["band gap, least direct gap: G₀W₀ from r²SCAN"], "the_first_calculation_in_general": "One step of many-body perturbation theory corrects a starting functional's band edges for screened exchange and correlation. Excitons, phonons and spin–orbit coupling, which usually lower absorption edges, are left out. Started from r²SCAN it averaged 0.1 eV above 24 simple solids' measured gaps, and started from HSE06 0.3, scattering by 0.2. From r²SCAN, shallow filled d levels left gaps too narrow, by 1.4 eV in CuCl and 0.5 in ZnO, probably partly because our basis is incomplete. Our DFT code calculates the quasiparticle levels. Our own scripts extrapolate them in plane waves and k-points, interpolate the corrections onto the crystal's denser bands, and for heavy atoms may estimate spin–orbit coupling from its effect in r²SCAN."}, "notes": ["VASP repeated G₀W₀ from r²SCAN on the ground state's structure, with its own PAW files, on 128 k-points. VASP also repeated the runs that extrapolate the basis, up to a cutoff of 400 eV in the screening, on a coarse mesh. The corrections for finer meshes and higher cutoffs are our DFT code's."], "caution": "Some of these results are doubtful; see the notes after them.", "values": {"band_gap_by_G₀W₀_from_r²SCAN_in_eV": 0.41, "least_direct_gap_by_G₀W₀_from_r²SCAN_in_eV": 1.27, "excess_of_the_least_direct_gap_over_the_band_gap_by_G₀W₀_from_r²SCAN_in_eV": 0.87}, "structure": {"cell": {"a": 6.099}, "sites": [["Li", "4a", 0, 0, 0], ["Li", "4c", 0.25, 0.25, 0.25], ["Zn", "4b", 0.5, 0.5, 0.5], ["Ge", "4d", 0.75, 0.75, 0.75]], "relaxed_in": "r²SCAN", "starting_structure": "a measured one from the Crystallography Open Database"}, "notes_on_the_results": {"notes": ["Band gap by G₀W₀: 0.41 eV with VASP's runs in place of those of our DFT code, against 0.43 from our DFT code alone. The least direct gap is 1.27 eV, against 1.49.", "G₀W₀ was repeated only on a coarser k-mesh and with the smaller bases, with no estimate of the repeat's own error. The corrections for finer meshes and for the largest basis are our DFT code's in both results, and are unchecked."]}, "run_times": {"this_calculation": ["VASP, G₀W₀@r²SCAN quasiparticle energies with their ground state, 4 runs (4 atoms): from 43 s (2×2×2 k-mesh, 160 bands, 100 eV screening cutoff) to 7.2 min (128 k-points, 160 bands, 100 eV screening cutoff) on 16 vCPUs (AMD EPYC), summing to 15 min."]}}